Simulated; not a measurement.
{"property": "binding of a point defect to a dislocation", "host": "Si", "host_structure": "diamond-cubic", "dislocation": "Frank partial of vacancy type", "burgers_vector": "1/3⟨111⟩, 3.14 Å long", "line": "⟨110⟩", "fault_plane": "{111}", "form": "5/7 ring, with every atom fourfold (rings as seen along the line), which in r²SCAN lies 0.07 eV/Å above the lowest form found", "defect": "interstitial Ru", "series": ["Interstitials at the Frank partial of vacancy type in Si, by defect", "Interstitial Ru at the dislocations of Si, by dislocation", "Interstitial Ru at the Frank partial of vacancy type in diamond-cubic elements, by host"], "definition": "The defect's energy in the perfect crystal less that at its best place found at the core, each over the same cell without it, so that a positive value means attraction. The defect is defined by the atoms added and removed, and may take any shape. The main value has the Fermi level at the middle of each method's own gap, and on each side the charge that HSE06 makes stable there, among those found. The cores' own bands keep their filling.", "cell": "A periodic cell of 616 atoms, 15.4 Å long along the line, has two straight dislocations of opposite sign, joined by a ribbon of intrinsic stacking fault. Each lies 16 Å from the nearest other, and the cell was strained to cancel its mean stress, except along the line. One dislocation takes the defect.", "method": "Plane-wave PAW DFT in our DFT code, at 0 K, with no vibrations or spin–orbit coupling. Every run has a cutoff of 330 eV (the middle of its fade, and below the program's default for many elements) and Gaussian smearing of 0.01 eV. r²SCAN relaxed the structures, at its own lattice. The values in HSE06 and a dielectric-dependent r²SCAN hybrid (8.5% exact exchange, which is 1/ε∞ in r²SCAN) are single points on those. Each supercell's energy follows our DFT code's search for lower electronic states, magnetic ones included. The reference is a perfect supercell of 576 atoms with the same length along the line. Forces are under 0.02 eV/Å, at the k-point (¼, ¼, ¼). Charged cells have Kumagai and Oba's correction, with r²SCAN's static permittivity (a mean of 11.7), and the two cells are aligned by the potential at the atoms farthest from the cores. A charge counts only where our own test finds its carriers bound to the defect, and not spread through the cell or along a core. A carrier that only a hybrid's own relaxation would trap is missed.", "search": "At the core the learned potential PET-MAD made 96 relaxations, from unlike hollows and other places and from random leaps. At each charge of the main search another learned potential relaxed 76 starts. In 208 more in all, the interstitial had changed places with a near atom. DFT relaxed 25 structures: the lowest of those, and at other charges its own lowest. The perfect crystal was searched likewise, with 5 in DFT.", "known_errors": "This kind of calculation missed its small check against measurements. In Si, r²SCAN binds neutral O 44% and neutral B 90% more strongly than measured, and neutral Au 53% more weakly, though measurements average over sites. A weaker check of sites, mostly against images of nitride alloys, passed with 9 of 10: in eight cases in GaN, AlN and diamond (four from one experiment) r²SCAN puts the solute on the observed side of the core, as its size alone would, and in GaN it picks the dislocation that gathers more Al, but not the one that gathers more Mg. Binding energies in other hosts, and the charge levels, are unchecked. In 15 repeats, a cell with 1.8 times the atoms changed r²SCAN's binding by 0.025 eV (3%) on average, and by up to 0.08 eV (20%) for a charged dopant in GaAs. In 5, a longer line changed it by 0.016 eV (1%) on average. In 29 random cases, two searches from different seeds, one twice as wide and neither with exchanges of atoms, gave main values within 0.05 eV in 25. For a vacancy and an interstitial in SiC they differed by 0.6 and 0.7 eV (19 and 66%). In 6 cases the energy at some charge differed by over 0.1 eV, so the other charges and the levels are less sure. On 67 bindings in 14 semiconductors, r²SCAN in VASP differed by 0.024 eV (2%) on average, and at most by 0.18 eV (43%), for Cu in InP. That leaves out five in which VASP ended in another spin state, and those in which it gave no value. In 58 tests of r²SCAN, PBEsol and RPBE on small cells, these settings gave forces within 0.5% of those at 600 eV with the default cores.", "charge": {"at_the_core": 0, "in_the_perfect_crystal": 0}, "binding_energy_eV": {"r²SCAN": 1.42, "HSE06": 1.46, "dielectric-dependent r²SCAN hybrid": 1.41}, "by_charge": {"+2": {"r²SCAN at the core": "leaves holes in a band", "r²SCAN in the perfect crystal": "not calculated"}, "+1": {"r²SCAN at the core": "6 Si at 2.29–2.72 Å, 1.0 μB, but not stable while the clean core is neutral, so the core itself may hold these carriers", "r²SCAN in the perfect crystal": "10 Si at 2.45–2.74 Å, 1.0 μB"}, "0": {"r²SCAN at the core": "7 Si at 2.24–2.70 Å, 0.0 μB", "r²SCAN in the perfect crystal": "10 Si at 2.44–2.72 Å, 2.0 μB"}, "−1": {"r²SCAN at the core": "6 Si at 2.31–2.52 Å, 1.0 μB", "r²SCAN in the perfect crystal": "10 Si at 2.45–2.71 Å, 1.0 μB", "binding_eV": {"r²SCAN": 1.7, "HSE06": 1.76}}, "−2": {"r²SCAN at the core": "6 Si at 2.30–2.49 Å, 0.0 μB", "r²SCAN in the perfect crystal": "10 Si at 2.45–2.69 Å, 0.0 μB, and metastable, as freeing carriers to a band gains 0.21 eV"}}, "charge_levels": {"about": "Transitions between the charges that count, in eV above the perfect crystal's valence edge, so with no shallow, hydrogen-like ones. HSE06 has only the charges that r²SCAN makes stable, or nearly so, in or near its gap, at the core or in the crystal. The core's are given only within the window in which the clean core stays neutral, as judged by the clean array's bands and by opening a bond to trap two carriers.", "r²SCAN": {"crystal's_gap": 0.77, "in_the_perfect_crystal": {"0/−1": 0.77}, "window": [0.15, 0.54], "at_the_core": {"0/−1": 0.5}, "binding_eV_with_the_Fermi_level_at_the_window's_ends": [1.42, 1.47]}, "HSE06": {"crystal's_gap": 1.15, "in_the_perfect_crystal": {"+1/0": 0.12, "0/−1": 1.14}, "window": [0.17, 0.92], "at_the_core": {"0/−2": 0.8}, "binding_eV_with_the_Fermi_level_at_the_window's_ends": [1.46, 1.7]}}, "by_place": {"about": "r²SCAN's binding at each unlike place that it relaxed, with the charge 0 there and in the perfect crystal.", "columns": ["x from the core's middle (Å)", "y", "the clean site's volume (% over the crystal's)", "nearest atoms", "binding (eV)"], "rows": [[0.4, -0.2, 1.0, "7 Si at 2.24–2.70 Å, with 0 μB, for 2 in the crystal"], [1.2, -1.7, 4.8, "8 Si at 2.30–2.86 Å, with 0 μB, for 2 in the crystal", 1.31], [1.6, 1.2, 4.4, "8 Si at 2.34–2.90 Å, with 0 μB, for 2 in the crystal", 1.26], [2.4, 0.3, 4.3, "6 Si at 2.32–2.54 Å, with 0 μB, for 2 in the crystal", 1.23], [-0.4, 0.6, -3.0, "6 Si at 2.25–2.54 Å, with 0 μB, for 2 in the crystal", 1.18], [1.3, -0.7, 1.1, "7 Si at 2.41–2.63 Å, with 0 μB, for 2 in the crystal", 1.17], [1.3, 0.9, 2.8, "6 Si at 2.35–2.58 Å, with 0 μB, for 2 in the crystal", 1.11], [2.9, -1.9, 4.5, "7 Si at 2.28–2.66 Å, with 0 μB, for 2 in the crystal", 1.07]]}, "structures_in_r²SCAN": {"about": "Of the main states. Atoms are given in Å from the guest, with z along the line, and at the core y normal to {111}. The crystal's nearest neighbours are 2.36 Å apart. An interstitial's clean site is the six nearest atoms of the clean cell. A Löwdin charge depends on its basis, and suits only a comparison of the two places.", "clean_core": {"period_ang": 3.85, "in_7.70_ang_of_line": {"rings_of_3_4_5_or_7_atoms": {"5": 4, "7": 6}, "atoms_without_their_four_usual_neighbours": {}}, "shortest_and_longest_bonds_ang": {"Si–Si": [2.26, 2.56]}, "least_and_greatest_bond_angle_deg": [85, 134]}, "at_the_core": {"ang_from_the_core's_middle": 0.4, "side": "level with its middle", "clean_site's_Voronoi_volume_percent_over_the_crystal's": 1.0, "electron's_potential_energy_at_the_clean_site_over_the_far_atoms'_eV": -0.06, "nearest_atoms": "7 Si at 2.24–2.70 Å", "host_atoms_that_moved_over_0.3_bonds": 3, "Lowdin_charge_e": 0.08, "moment_added_to_the_cell_muB": 0.0, "atoms": ["Ru 0.00 0.00 0.00", "Si 0.23 -1.84 1.25", "Si 2.18 0.62 -0.35", "Si -1.18 1.49 1.40", "Si -1.28 1.37 -1.56", "Si 0.59 0.16 2.38", "Si 0.98 -0.86 -2.12", "Si -2.03 -1.77 0.18", "Si -0.76 0.15 -3.48", "Si 2.30 3.02 -0.11", "Si -3.36 -1.25 -1.72", "Si -3.53 1.02 -1.71", "Si -3.37 1.00 2.03", "Si 1.14 -3.33 -2.09", "Si -3.35 -1.27 2.03", "Si -1.10 3.64 -1.86"]}, "in_the_perfect_crystal": {"nearest_atoms": "10 Si at 2.44–2.72 Å", "host_atoms_that_moved_over_0.3_bonds": 0, "Lowdin_charge_e": 0.22, "moment_added_to_the_cell_muB": 2.0, "guest's_Hirshfeld_moment_muB": 0.96, "relaxation_volume_from_the_cell's_pressure_ang3": 2.2, "atoms": ["Ru 0.00 0.00 0.00", "Si 1.15 -0.81 -1.99", "Si -2.30 -0.81 0.00", "Si 0.00 2.44 0.00", "Si 1.15 -0.81 2.00", "Si -1.11 -1.57 -1.92", "Si 1.11 1.57 -1.92", "Si 2.22 -1.57 0.00", "Si -2.22 1.57 0.00", "Si -1.11 -1.57 1.93", "Si 1.11 1.57 1.93"]}}, "run_times": ["r²SCAN relaxation of the host alone in the dipole's cell, with a search for lower electronic states, in our DFT code (616 atoms): 462 s on 32 vCPUs (AMD EPYC).", "a search of a defect's sites and shapes, with the learned potential PET-MAD, 2 runs (576 to 616 atoms): 326 to 518 s each on 16 vCPUs (AMD EPYC).", "r²SCAN relaxation of the defect in the dipole's cell, with a search for lower electronic states, in our DFT code, 25 runs (617 atoms): 51 to 161 s each on one H100.", "relaxations with a learned potential, and not DFT, 18 runs (577 to 617 atoms): 5 to 22 s each on one shared H100.", "r²SCAN relaxation of the host after the guest has left, in the dipole's cell, with a search for lower electronic states, in our DFT code, 7 runs (616 atoms): 30 to 44 s each on one H100.", "HSE06 single point of the defect in the dipole's cell, with a search for lower electronic states, in our DFT code, 4 runs (617 atoms): 65 to 72 s each on one H100.", "HSE06 single point of the host alone in the dipole's cell, with a search for lower electronic states, in our DFT code (616 atoms): 51 s on one H200.", "r²SCAN relaxation of carriers that the clean core traps, in the dipole's cell, with a search for lower electronic states, in our DFT code, 2 runs (616 atoms): 401 to 707 s each on 32 vCPUs (AMD EPYC).", "dielectric-dependent r²SCAN hybrid single point of the defect in the dipole's cell, with a search for lower electronic states, in our DFT code (617 atoms): 84 s on one H100.", "dielectric-dependent r²SCAN hybrid single point of the host alone in the dipole's cell, with a search for lower electronic states, in our DFT code (616 atoms): 67 s on one H200.", "r²SCAN relaxation of the host alone in the perfect supercell, with a search for lower electronic states, in our DFT code (576 atoms): 321 s on 32 vCPUs (AMD EPYC).", "r²SCAN relaxation of the defect in the perfect supercell, with a search for lower electronic states, in our DFT code, 5 runs (577 atoms): 922 to 3,209 s each on 32 vCPUs (AMD EPYC).", "HSE06 single point of the defect in the perfect supercell, with a search for lower electronic states, in our DFT code, 3 runs (577 atoms): 126 to 230 s each on one H200.", "HSE06 single point of the host alone in the perfect supercell, with a search for lower electronic states, in our DFT code (576 atoms): 47 s on one H100.", "HSE06 single point of the defect in the perfect supercell, with a search for lower electronic states, in our DFT code (577 atoms): 71 s on one H100.", "dielectric-dependent r²SCAN hybrid single point of the defect in the perfect supercell, with a search for lower electronic states, in our DFT code (577 atoms): 72 s on one H200.", "dielectric-dependent r²SCAN hybrid single point of the host alone in the perfect supercell, with a search for lower electronic states, in our DFT code (576 atoms): 56 s on one H200."]}